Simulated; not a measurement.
{"formula": "Ag2Au6Sn", "space_group": "C2/m", "property": "orbital make-up of the electronic states", "method": {"name": "r²SCAN, with Löwdin's projections of the states", "program": "our DFT code", "known_error": "In our tests on 61 crystals, our DFT code and VASP agreed within 0.05 eV on a centre and 1 point on a share nine times in ten, but another choice of orbitals often changes a share by 10 to 60% of itself, and typically moves a centre by 0.1 eV, or by 0.3 for an early metal's d and 0.7 for a metal's p."}, "notes": ["Our DFT code projects the states on free atoms' orbitals, made orthogonal by Löwdin's method, and our own script averages over energy, so counts and shares are approximate.", "A shell's centre is the mean energy of the middle 80% of its filled states, over all its element's atoms, and its marks are the means around their 10% and 90% points. Its count includes its share of the bonds, so a formally empty shell has one too.", "Energies are from the Fermi level, and states are counted down to −12 eV, or −17 for Sn 5s and Sn 5p. A shell may have gaps between its marks, so its centre is a mean and needn't be a level. Weight in a distant band can pull a mark far out, and the centre too.", "Densities of states are of both spins, and are converged to about 5%, except beside narrow peaks and in dips. Those at the Fermi level are averaged over about 0.1 eV, so beside a steep edge they take in its tail.", "These states are calculated without spin–orbit coupling, which would split Au 5d and Sn 5p."], "caution": "Some of these results are doubtful; see the notes after them.", "values": {"filled_shells": {"Ag 4d": {"electrons_per_atom": 9.9, "centre_eV": -4.55, "lower_mark_eV": -6.1, "upper_mark_eV": -3.0}, "Au 5d": {"electrons_per_atom": 9.8, "centre_eV": -4.45, "lower_mark_eV": -6.2, "upper_mark_eV": -2.7}, "Sn 5s": {"electrons_per_atom": 1.7, "centre_eV": -7.46, "lower_mark_eV": -10.1, "upper_mark_eV": -1.1}, "Sn 5p": {"electrons_per_atom": 2.9, "centre_eV": -4.27, "lower_mark_eV": -7.3, "upper_mark_eV": -0.8}}, "states_at_the_fermi_level_per_eV_per_atom": 0.23, "mean_states_per_eV_per_atom_in_ranges_from_the_fermi_level": {"−1.5 to 0 eV": 0.3, "−0.3 to 0 eV": 0.26, "0 to 0.3 eV": 0.23, "0 to 1.5 eV": 0.28}, "shares_at_the_fermi_level_percent": {"Au 5d": 18, "Sn 5p": 14, "Ag 4d": 4, "Sn 5s": 4, "the rest": 61}, "states_at_the_fermi_level_per_eV_per_atom_of_its_element": {"Ag 4d": 0.044, "Au 5d": 0.061, "Sn 5s": 0.075, "Sn 5p": 0.29}}, "structure": {"cell": {"a": 5.002, "b": 15.079, "c": 4.994, "beta": 119.03}, "sites": [["Ag", "4g", 0, 0.1692, 0], ["Au", "4i", 0.3319, 0, 0.1663], ["Au", "8j", 0.1659, 0.3316, 0.3338], ["Sn", "2c", 0, 0, 0.5]], "relaxed_in": "r²SCAN", "starting_structure": "a calculated one from the Alexandria database"}, "ground_state": {"method": "r²SCAN", "program": "our DFT code", "energy_above_hull_meV_per_atom": 54, "magnetic_order": "none"}, "notes_on_the_results": {"notes": ["Within 1.5 eV of the Fermi level the density of states, per eV and atom and averaged over about 0.1 eV, is highest (0.33) at the lower end of that range. Within 1.5 eV of the Fermi level it is lowest (0.23) at +0.10 eV.", "The rest of the states lies in shells that aren't named, such as most elements' outer s, or in no orbital, as between the atoms. At the Fermi level it is so large that the named shells are a poor description. Most metals' empty p shells aren't projected on, so their neighbours' counts and shares take in part of that weight.", "The remaining notes are on the crystal's structure and ground state.", "Another structure of this formula, one from Alexandria in space group C2/m too but with its atoms arranged differently, lies 9 meV per atom below the crystal."]}, "run_times": {"this_property": ["Our DFT code, r²SCAN single point with density of states (9 atoms, 648 k-points, 3,840-point k-mesh for the density of states): 2.3 min on 16 vCPUs (Intel Xeon)."]}}